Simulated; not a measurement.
{"formula": "Cu[B(OH)4]Cl", "space_group": "P4/n", "property": "altermagnetism and spin splitting", "method": {"name": "r²SCAN+U (U = 3 eV on Cu)", "program": "dft", "known_error": "Its classing of a given order agreed with a second analysis for all 137 antiferromagnets in our tests, so it is as sure as the calculated order and structure."}, "notes": ["In the calculated order, spins are opposed in half of the Cu–Cu pairs at 4.57 Å and in all at 5.62 Å. The real crystal's pattern can be another.", "The remaining notes are on the crystal's structure and ground state.", "In our tests on ten oxides and oxychlorides of divalent Cu, the gap in r²SCAN with a U missed measured ones by 0.4 eV on average, and was from 1.0 too narrow to 0.4 too wide.", "r²SCAN+U can choose the wrong magnetic order, or give one to a crystal that really has none."], "structure": {"origin_choice": 2, "cell": {"a": 6.151, "c": 5.623}, "sites": [["Cu", "2c", 0.25, 0.25, 0.1257], ["H", "8g", 0.0665, 0.5936, 0.2467], ["B", "2a", 0.25, 0.75, 0], ["O", "8g", 0.0634, 0.8047, 0.8487], ["Cl", "2c", 0.25, 0.25, 0.6442]], "relaxed_in": "r²SCAN+U (U = 3 eV on Cu)", "starting_structure": "a measured one from the Crystallography Open Database"}, "values": {"is_altermagnet": false, "largest_spin_moment_within_a_sphere_μB": 0.77}, "ground_state": {"method": "r²SCAN+U", "program": "dft", "energy_above_hull_meV_per_atom": 1, "magnetic_order": "antiferromagnetic"}, "notes_on_the_results": {"notes": ["It isn't an altermagnet, since a translation takes one spin's atoms to the other's, which makes the two spins' bands the same at every k-point. None of the orders that were searched is one."]}}